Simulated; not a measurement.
{"formula": "CsCe2NiS5", "space_group": "Immm", "property": "orbital make-up of the electronic states", "method": {"name": "r²SCAN, with Löwdin's projections of the states", "program": "our DFT code", "known_error": "In our tests on 61 crystals, our DFT code and VASP agreed within 0.05 eV on a centre and 1 point on a share nine times in ten, but another choice of orbitals often changes a share by 10 to 60% of itself, and typically moves a centre by 0.1 eV, or by 0.3 for an early metal's d and 0.7 for a metal's p."}, "notes": ["Our DFT code projects the states on free atoms' orbitals, made orthogonal by Löwdin's method, and our own script averages over energy, so counts and shares are approximate.", "A shell's centre is the mean energy of the middle 80% of its filled states, over all its element's atoms, and its marks are the means around their 10% and 90% points. Its count includes its share of the bonds, so a formally empty shell has one too.", "Energies are from the Fermi level, and states are counted down to −12 eV, or −17 for Cs 5p, Ce 5d and S 3p. A shell may have gaps between its marks, so its centre is a mean and needn't be a level. Weight in a distant band can pull a mark far out, and the centre too.", "Densities of states are of both spins, and are converged to about 5%, except beside narrow peaks and in dips. Those at the Fermi level are averaged over about 0.1 eV, so beside a steep edge they take in its tail.", "The empty d shell of Cs isn't projected on, though those of Ca, Sr and Ba are. So the other atoms' figures take in part of that weight, and can read up to about a fifth higher than they would beside one of those three.", "The rest of the states lies in shells that aren't named, such as most elements' outer s, or in no orbital, as between the atoms. Most metals' empty p shells aren't projected on, so their neighbours' counts and shares take in part of that weight.", "The d shell of Ce is wide enough to take in part of the neighbours' states, so its weight in the filled states and at the Fermi level can be too high.", "These states are calculated without spin–orbit coupling, which would split Ce 4f and Cs 5p.", "The remaining notes are on the crystal's structure and ground state.", "r²SCAN leaves the 4f electron of trivalent Ce at the Fermi level, which can make an insulator a metal. A partly filled 4f shell has several states in r²SCAN, and a calculation can end in one that is up to 0.1 eV per atom above the lowest.", "Without a U, r²SCAN can turn an insulating sulfide or selenide with moments into a metal, as r²SCAN did GaV₄S₈ in our tests, though most such metals had no gap in HSE06 either.", "r²SCAN can give a metal moments that are too large, or that the real one lacks, and can choose the wrong order."], "values": {"filled_shells": {"Cs 5p": {"electrons_per_atom": 6.0, "centre_eV": -8.14, "lower_mark_eV": -8.2, "upper_mark_eV": -7.5}, "Ce 5d": {"electrons_per_atom": 2.0, "centre_eV": null, "lower_mark_eV": null, "upper_mark_eV": -1.7}, "Ce 4f": {"electrons_per_atom": 1.1, "centre_eV": -0.88, "lower_mark_eV": -2.6, "upper_mark_eV": 0.0}, "Ni 3d": {"electrons_per_atom": 8.5, "centre_eV": -2.84, "lower_mark_eV": -4.6, "upper_mark_eV": -1.3}, "S 3p": {"electrons_per_atom": 4.7, "centre_eV": -2.66, "lower_mark_eV": -4.5, "upper_mark_eV": -1.2}}, "states_at_the_fermi_level_per_eV_per_atom": 0.85, "mean_states_per_eV_per_atom_in_ranges_from_the_fermi_level": {"−1.5 to 0 eV": 0.55, "−0.3 to 0 eV": 0.37, "0 to 0.3 eV": 0.37, "0 to 1.5 eV": 1.97}, "shares_at_the_fermi_level_percent": {"Ce 4f": 90, "S 3p": 6, "Ni 3d": 2, "Ce 5d": 1, "the rest": 1}, "states_at_the_fermi_level_per_eV_per_atom_of_its_element": {"Ce 5d": 0.031, "Ce 4f": 3.42, "Ni 3d": 0.13, "S 3p": 0.099}}, "structure": {"cell": {"a": 4.545, "b": 7.163, "c": 13.447}, "sites": [["Cs", "2a", 0, 0, 0], ["Ce", "4j", 0.5, 0, 0.2977], ["Ni", "2c", 0.5, 0.5, 0], ["S", "2d", 0.5, 0, 0.5], ["S", "8l", 0, 0.2294, 0.3532]], "relaxed_in": "r²SCAN", "starting_structure": "a calculated one from the Alexandria database"}, "ground_state": {"method": "r²SCAN", "program": "our DFT code", "energy_above_hull_meV_per_atom": 41, "magnetic_order": "antiferromagnetic"}, "notes_on_the_results": {"notes": ["Part of Ce 5d lies far down, among the s bands, which pull its lower mark down to −12.3 eV, and can pull its centre too, which comes out at −4.30 eV, so neither is given as a value.", "Within 1.5 eV of the Fermi level the density of states, per eV and atom and averaged over about 0.1 eV, is highest (4.70) at +1.25 eV. It stays above half of that from +0.98 to +1.43 eV. Unaveraged, it is under 0.002, as in a gap or a very light band, from about −0.58 to −0.13 eV."]}, "run_times": {"this_property": ["Our DFT code, r²SCAN single point with density of states (18 atoms, 144 k-points, 968-point k-mesh for the density of states, spin-polarised): 5.0 min on 16 vCPUs (Intel Xeon)."]}}